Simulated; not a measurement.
{"reaction": "Ru(EtCp)(dmpd) + HF → Ru(EtCp)F + Hdmpd", "what": "Exchange of dmpd in (2,4-dimethylpentadienyl)(ethylcyclopentadienyl)ruthenium (DER) with HF, in the gas", "ligands": {"EtCp": "ethylcyclopentadienyl", "dmpd": "2,4-dimethylpentadienyl"}, "about": "Each species is calculated as one uncharged molecule in vacuum, in its lowest form found, whatever its form in a real solid, liquid or vapour. Molecules are chosen to fill series, and some have never been made.", "series": ["Exchange of dmpd in Ru(EtCp)(dmpd) with a co-reactant, in the gas"], "method": {"program": "The DFT code, in Gaussian basis sets, with all electrons and scalar relativity (X2C).", "structures": "Shapes, conformers and spins were searched with the learned potential OrbMol-v2. The lowest few of each spin were then relaxed in PBE0-D3(BJ), which also gave the harmonic vibrations. That used x2c-TZVPPall on C and H, and the energies' basis on other atoms.", "energies": "Single points on those structures, each with a search for lower electronic states, in x2c-TZVPPall (quadruple zeta from K on) with added diffuse functions, and with no counterpoise correction. Open shells are unrestricted, and so is a singlet where that lowers it. Each species has the spin that is lowest in ωB97M-V, which is the main method. ωB97M(2) is a double hybrid. Its second-order term can fail badly for a partly filled d shell, above all in the first row.", "CCSD(T)": "On restricted Hartree–Fock orbitals, in x2c-TZVPPall, plus MP2's change on going to x2c-QZVPPall with added diffuse functions. Hf to Hg instead have cc-pwCVTZ-PP and cc-pwCVQZ-PP, with core potentials. The valence is correlated, with any shells just under it, and the rest is frozen. It isn't extrapolated to a complete basis.", "thermal_terms": "An ideal gas at 1 bar, of rigid rotors with PBE0-D3(BJ)'s unscaled harmonic vibrations. The entropy of modes under about 100 cm⁻¹ is damped by Grimme's formula. Only one conformer counts, so entropies and free energies of floppy molecules are rough. All the methods share these terms, and the spin–orbit shift.", "charges_and_bond_orders": "Intrinsic charges and spin populations come from the DFT code's own form of intrinsic atomic orbitals, and bond orders are Wiberg–Mayer indices in similar orbitals.", "spin_orbit_coupling": "Its shift is that of self-consistent two-component PBE0, in a triple-zeta basis with spin–orbit core potentials on heavy atoms. A light degenerate radical has its first-order lowering instead, and a free F, Cl or Br atom has its hydride's shift plus that lowering (an atom's from the DFT code's built-in PBE atom)."}, "check_against_measurements": "This reaction counts as unchecked, as the check had too few cases like it. On 30 measured exchange enthalpies (nearly all the mean, per ligand, of replacing all of a centre's halides, methyls or hydrides with HF or water), ωB97M-V is off by a mean of 5 kJ/mol (11%), and passes the marks that were set beforehand.", "check_of_the_search": "Of 139 random reactions that were searched again, with 2.5 times the effort and other random starts, 0 of 263 species and 2 of 32 saddles came out over 4 kJ/mol lower. The largest fall in a barrier was 41 kJ/mol (13%). The reaction enthalpies moved by a mean of 0.1 kJ/mol (0.04%). That leaves out 1 whose repeat hadn't ended.", "doubts": ["Some of these results are doubtful; see the notes after them."], "products_less_reactants": {"enthalpy_at_298_K_kJ_per_mol": {"ωB97M-V": 161.2, "PBE0-D3(BJ)": 170.3, "r²SCAN-D4": 157.6, "ωB97M(2)": 195.1, "CCSD(T)": 187.0}, "agreement": "The 5 values agree on its sign. They span 37 kJ/mol, or 23% of ωB97M-V's.", "its_parts_kJ_per_mol": {"ωB97M-V electronic energy": 160.6, "spin–orbit shift": -0.4, "PBE0-D3(BJ) zero-point energy": 1.2, "heating to 298 K": -0.2}, "PBE0-D3(BJ)_entropy_at_298_K_J_per_mol_K": 93, "ωB97M-V_Gibbs_energy_at_1_bar_kJ_per_mol": {"298 K": 133, "500 K": 116, "700 K": 100}, "D3(BJ)_dispersion's_part_of_PBE0's_value_kJ_per_mol": 27.1}, "barrier": {"path": "One step, in the reactant's spin, in which one molecule of the co-reactant binds to the centre, and passes a hydrogen to the leaving ligand's donor atom. No other mechanism was searched, and one may be faster. Any complex of the two reactants isn't calculated here. Where a Lewis acid meets a base such as NH3 or H2O, the barrier from their complex can be higher by 100 kJ/mol or more.", "search": "It's the lowest found in 32 tries with the learned potential OrbMol-v2, refined in PBE0-D3(BJ). Only the potential's own saddle, which lies close by, was followed downhill to both sides.", "check_against_measurements": "This kind of step is unchecked, as the check had no such case. A check on 9 measured activation energies (of β-hydride elimination from alkyls of B, Al and Ga, and of the decay of SiH4, Si2H6 and GeH4) missed its marks, as only 5 gave a saddle in PBE0. With ωB97M-V added for such saddles, 9 of the same cases give one, and ωB97M-V is off by a mean of 10 kJ/mol (6.3%), and most on Si2H6, whose saddle lies under its products. Its changes between like molecules are 83% off, and too few are clear for a verdict.", "notes": ["In enthalpy the saddle lies below the separate products, so parting those takes more than this barrier."], "from_the_separate_reactants_to_the_saddle_without_tunnelling": {"enthalpy_at_298_K_kJ_per_mol": {"ωB97M-V": 71.5, "PBE0-D3(BJ)": 66.1, "r²SCAN-D4": 42.4, "ωB97M(2)": 85.1, "CCSD(T)": 90.1}, "agreement": "The 5 values agree on its sign. They span 48 kJ/mol, or 67% of ωB97M-V's.", "its_parts_kJ_per_mol": {"ωB97M-V electronic energy": 80.3, "spin–orbit shift": -0.2, "PBE0-D3(BJ) zero-point energy": -4.4, "heating to 298 K": -4.1}, "PBE0-D3(BJ)_entropy_at_298_K_J_per_mol_K": -143, "ωB97M-V_Gibbs_energy_at_1_bar_kJ_per_mol": {"298 K": 114, "500 K": 144, "700 K": 174}, "D3(BJ)_dispersion's_part_of_PBE0's_value_kJ_per_mol": -5.8}, "saddle_in_PBE0-D3(BJ)": {"imaginary_wavenumber_cm⁻¹": 426, "breaking": [{"bond": "F–H", "length_Å": 1.087, "order": 0.44}, {"bond": "Ru–C", "length_Å": 3.475, "order": 0.07}], "forming": [{"bond": "C–H", "length_Å": 1.471, "order": 0.33}, {"bond": "Ru–F", "length_Å": 2.18, "order": 0.21}], "moving_hydrogen's_intrinsic_charge_e": 0.38, "centre's_intrinsic_charge_e": 0.7, "atoms_Å": "Ru 0.000 0.000 0.000; C -1.959 0.793 0.437; C -1.547 1.353 -0.815; C -2.255 1.147 -2.114; C -1.383 1.340 -3.342; C -0.360 2.093 -0.607; C 0.001 1.970 0.772; C -1.001 1.184 1.421; H -2.850 0.209 0.602; H -2.679 0.140 -2.118; H -3.105 1.838 -2.149; H -0.534 0.655 -3.318; H -1.000 2.360 -3.406; H -1.952 1.145 -4.252; H 0.191 2.629 -1.363; H 0.848 2.440 1.249; H -1.038 0.943 2.473; C 1.998 -2.307 -1.662; C 2.375 -1.036 -1.250; C 3.017 -0.141 -2.271; C 2.182 -0.447 0.029; C 1.507 -0.924 1.201; C 1.907 -0.343 2.525; C 0.410 -1.809 1.117; H 2.326 -2.635 -2.641; H 1.834 -3.086 -0.927; H 2.672 -0.379 -3.277; H 4.100 -0.296 -2.251; H 2.818 0.911 -2.069; H 2.773 0.450 0.191; H 2.292 0.673 2.425; H 2.697 -0.955 2.970; H 1.067 -0.333 3.221; H 0.345 -2.592 0.376; H -0.123 -2.017 2.038; F -0.369 -1.407 -1.624; H 0.606 -1.853 -1.803"}}, "rates": {"method": "Transition-state theory for this one path, with no tunnelling or recrossing, for a free precursor molecule in 100 Pa of the co-reactant. It's capped where the step or its reverse would outrun the collisions of hard spheres 5 Å across. Where the two bind by over about 90 kJ/mol, most of the precursor can be held as their complex, and reacts more slowly than this. It's the forward rate alone, in the high-pressure limit, so a small molecule at a reactor's pressure can be far slower, and a surface far faster. The rates aren't checked against measurements, and an error of 10 kJ/mol changes one 8-fold at 300 °C. The methods share their entropies, whose error can be tenfold too, and isn't in the spread.", "200 °C": {"log10_of_the_rate_per_s": {"ωB97M-V": -6.4, "PBE0-D3(BJ)": -7.4, "r²SCAN-D4": -6.0, "ωB97M(2)": -10.1, "CCSD(T)": -9.2}, "spread_across_methods_in_powers_of_ten": 4.1, "in_ωB97M-V": {"set_by": "the products' parting", "ΔH_kJ_per_mol": 159, "log10_of_the_prefactor_of_exp(−ΔH/RT)_per_s": 11.2}}, "300 °C": {"log10_of_the_rate_per_s": {"ωB97M-V": -4.0, "PBE0-D3(BJ)": -4.2, "r²SCAN-D4": -3.1, "ωB97M(2)": -6.5, "CCSD(T)": -5.7}, "spread_across_methods_in_powers_of_ten": 3.4, "in_ωB97M-V": {"set_by": "the saddle", "ΔH_kJ_per_mol": 71, "log10_of_the_prefactor_of_exp(−ΔH/RT)_per_s": 2.4}}, "400 °C": {"log10_of_the_rate_per_s": {"ωB97M-V": -3.0, "PBE0-D3(BJ)": -2.6, "r²SCAN-D4": -1.0, "ωB97M(2)": -4.1, "CCSD(T)": -4.5}, "spread_across_methods_in_powers_of_ten": 3.5, "in_ωB97M-V": {"set_by": "the saddle", "ΔH_kJ_per_mol": 71, "log10_of_the_prefactor_of_exp(−ΔH/RT)_per_s": 2.5}}}, "species": [{"species": "Ru(EtCp)(dmpd)", "name": "(2,4-dimethylpentadienyl)(ethylcyclopentadienyl)ruthenium (DER)", "formula": "C14H20Ru", "spin": "singlet", "spins_tried": ["singlet", "triplet", "quintet"], "starts_relaxed": {"by the learned potential": 50, "by DFT, until clearly higher": 10}, "in_PBE0-D3(BJ)": {"bonds_to_the_centre": [{"ligand": "EtCp", "count": 1, "binds": "by 5 of its 5 possible donor atoms", "distances_Å": {"Ru–C": [2.184, 2.194, 2.194, 2.196, 2.214]}, "sum_of_those_bonds'_orders": 1.52, "ligand's_intrinsic_charge_e": -0.28}, {"ligand": "dmpd", "count": 1, "binds": "by 5 of its 5 possible donor atoms", "distances_Å": {"Ru–C": [2.143, 2.145, 2.157, 2.158, 2.165]}, "sum_of_those_bonds'_orders": 2.08, "ligand's_intrinsic_charge_e": -0.38}], "angles_degrees": {"EtCp–Ru–dmpd": [174]}, "centre's_charge_e": {"intrinsic": 0.66, "Bader": 0.68}, "dipole_moment_D": 0.98, "highest_filled_level_eV": -5.67, "orbital_gap_eV": 5.46, "zero_point_energy_kJ_per_mol": 794.5, "entropy_at_298_K_J_per_mol_K": 512, "strongest_harmonic_infrared_bands_[cm⁻¹,km/mol]": [[820, 31], [3029, 32], [3039, 72], [3126, 64], [3135, 68]], "atoms_Å": "Ru 0.000 0.000 0.000; C -0.755 1.883 0.842; C -1.859 0.993 0.677; C -2.767 0.521 1.766; C -3.389 -0.841 1.517; C -1.957 0.697 -0.707; C -0.925 1.401 -1.398; C -0.184 2.142 -0.436; H -0.428 2.300 1.782; H -2.206 0.508 2.704; H -3.559 1.267 1.899; H -2.611 -1.591 1.367; H -4.023 -0.834 0.629; H -4.010 -1.144 2.361; H -2.685 0.043 -1.160; H -0.755 1.388 -2.463; H 0.648 2.797 -0.640; C 0.215 -1.853 -1.083; C 1.432 -1.118 -1.140; C 2.002 -0.680 -2.457; C 2.065 -0.649 0.047; C 1.511 -0.682 1.359; C 2.156 0.170 2.414; C 0.302 -1.384 1.628; H -0.303 -1.953 -2.033; H 0.102 -2.718 -0.447; H 1.209 -0.567 -3.197; H 2.696 -1.436 -2.837; H 2.540 0.266 -2.378; H 2.931 -0.011 -0.092; H 2.676 1.029 1.987; H 2.882 -0.421 2.982; H 1.409 0.532 3.120; H 0.166 -2.413 1.333; H -0.154 -1.153 2.588"}}, {"species": "HF", "name": "hydrogen fluoride", "formula": "HF", "smiles": "F", "spin": "singlet"}, {"species": "Ru(EtCp)F", "name": "(ethylcyclopentadienyl)fluororuthenium", "formula": "C7H9FRu", "spin": "singlet", "spins_tried": ["singlet", "triplet", "quintet"], "starts_relaxed": {"by the learned potential": 46, "by DFT, until clearly higher": 5}, "in_PBE0-D3(BJ)": {"bonds_to_the_centre": [{"ligand": "EtCp", "count": 1, "binds": "by 5 of its 5 possible donor atoms", "distances_Å": {"Ru–C": [2.075, 2.076, 2.093, 2.123, 2.144]}, "sum_of_those_bonds'_orders": 2.54, "ligand's_intrinsic_charge_e": -0.03}, {"ligand": "F", "count": 1, "distances_Å": {"Ru–F": 1.903}, "bond_order": 0.56, "relaxed_force_constant_N_per_m": 317, "ligand's_intrinsic_charge_e": -0.62}], "angles_degrees": {"EtCp–Ru–F": [155]}, "centre's_charge_e": {"intrinsic": 0.65, "Bader": 0.79}, "dipole_moment_D": 3.61, "highest_filled_level_eV": -5.95, "orbital_gap_eV": 4.47, "zero_point_energy_kJ_per_mol": 375.6, "entropy_at_298_K_J_per_mol_K": 402, "strongest_harmonic_infrared_bands_[cm⁻¹,km/mol]": [[585, 103], [868, 37], [3029, 22], [3053, 20], [3128, 26]], "atoms_Å": "Ru 0.000 0.000 0.000; C 2.043 -0.247 -0.381; C 1.279 -1.285 -1.013; C 1.226 -1.571 -2.475; C -0.128 -2.060 -2.962; C 0.600 -1.986 0.040; C 0.960 -1.389 1.287; C 1.855 -0.324 1.026; H 2.644 0.486 -0.899; H 1.999 -2.314 -2.706; H 1.508 -0.662 -3.012; H -0.905 -1.329 -2.732; H -0.404 -3.007 -2.492; H -0.112 -2.222 -4.040; H -0.082 -2.813 -0.087; H 0.580 -1.674 2.256; H 2.270 0.349 1.760; F -1.530 0.704 -0.886"}}, {"species": "Hdmpd", "name": "2,4-dimethyl-1,3-pentadiene", "formula": "C7H12", "smiles": "C=C(C)C=C(C)C", "spin": "singlet"}], "notes_on_the_results": {"doubts": ["ωB97M-V's reaction energy is 26 kJ/mol below CCSD(T)'s 186 (both electronic), so the main value is unsure."]}, "run_times": ["search over shapes, conformers and spins, with the learned potential OrbMol-v2, 4 runs (2 to 35 atoms): 10 to 412 s each on 4 vCPUs (AMD EPYC).", "PBE0-D3(BJ) relaxations and vibrations, in the DFT code (35 atoms): 1,211 s on 16 vCPUs (AMD EPYC).", "single points in four functionals, with PBE0's charges and bond orders, in the DFT code, 2 runs (35 to 37 atoms): 325 to 556 s each on 16 vCPUs (AMD EPYC).", "PBE0-D3(BJ) relaxations and vibrations, in the DFT code (2 atoms): 4 s on 4 vCPUs (AMD EPYC).", "single points in four functionals, with PBE0's charges and bond orders, in the DFT code (2 atoms): 9 s on 4 vCPUs (AMD EPYC).", "PBE0-D3(BJ) relaxations and vibrations, in the DFT code, 2 runs (18 to 19 atoms): 32 to 595 s each on 8 vCPUs (AMD EPYC).", "single points in four functionals, with PBE0's charges and bond orders, in the DFT code, 2 runs (18 to 19 atoms): 45 to 520 s each on 8 vCPUs (AMD EPYC).", "PBE0 single points without and with spin–orbit coupling, in the DFT code, 2 runs (35 to 37 atoms): 20 to 36 s each on 16 vCPUs (AMD EPYC).", "CCSD(T) in a triple-zeta basis, and MP2 in a quadruple-zeta one, in the DFT code (35 atoms): 172 s on one H200.", "PBE0 single points without and with spin–orbit coupling, in the DFT code, 2 runs (2 to 19 atoms): 3 to 7 s each on 4 vCPUs (AMD EPYC).", "CCSD(T) in a triple-zeta basis, and MP2 in a quadruple-zeta one, in the DFT code (2 atoms): 3 s on 4 vCPUs (AMD EPYC).", "PBE0 single points without and with spin–orbit coupling, in the DFT code (18 atoms): 16 s on 8 vCPUs (AMD EPYC).", "CCSD(T) in a triple-zeta basis, and MP2 in a quadruple-zeta one, in the DFT code, 2 runs (18 to 19 atoms): 115 to 645 s each on 16 vCPUs (AMD EPYC).", "search for the saddle point, with the learned potential OrbMol-v2 (37 atoms): 748 s on 4 vCPUs (Intel Xeon).", "PBE0-D3(BJ) saddle search and vibrations, in the DFT code (37 atoms): 389 s on 16 vCPUs (AMD EPYC).", "CCSD(T) in a triple-zeta basis, and MP2 in a quadruple-zeta one, in the DFT code (37 atoms): 221 s on one H100."]}